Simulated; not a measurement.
{"formula": "CrH", "space_group": "P6_3/mmc", "property": "relaxed structure and ground state", "method": {"name": "r²SCAN+D4", "program": "dft", "in_general": "The crystal is relaxed with density functional theory in a plane-wave PAW code, using r²SCAN+D4, with spin. That is r²SCAN, a meta-GGA functional, with the D4 correction for dispersion forces. DFT starts from a learned potential's guess (PET-MAD or PET-OMat) where that lies near the starting structure, and from the starting structure too where the guess goes far. A few collinear magnetic orders are tried wherever a moment survives, and the relaxation keeps the starting symmetry unless such an order lowers it. All this is at 0 K, for perfectly ordered crystals, without zero-point energy, spin–orbit coupling or a Hubbard U. D4 adds an attraction between pairs of atoms, whose strength goes by their elements, their numbers of neighbours and their estimated charges, and a term for triples. For many elements the pairs' strength can change abruptly with the number of neighbours, which put steps of up to 40 meV per atom in the energies of their measured crystals as we scaled the cells. Such steps turned up with Be, Na, Mg, K, Ca, Cr, Mn, Fe, Co, Ni, Rb, Sr, Tc, Ru, Pd, In, Sn, Cs, Ba, Eu, Re, Os, Tl and Pb, though seldom with some of them. Smaller ones, of up to about 7 meV per atom, also turned up with some of the other elements, most often Mo and W.", "caveats": ["In our tests, without D4, r²SCAN made most magnetic metals' net moments too large, a few by over half. A weak moment can be several times too large, and even a large one may not be real."]}, "notes": ["In our tests, without D4, r²SCAN made most magnetic metals' net moments too large, a few by over half. A weak moment can be several times too large, and even a large one may not be real.", "The dispersion term of r²SCAN+D4 can change abruptly with an atom's number of neighbours. As we scaled measured crystals' cells, this put steps of up to 41 meV per atom in the energies of some with Cr. We didn't check this crystal or its elements' references for such a step. One could make its cell and energy wrong."], "structure": {"cell": {"a": 2.802, "c": 4.519}, "sites": [["Cr", "2c", "1/3", "2/3", 0.25], ["H", "2a", 0, 0, 0]], "relaxed_in": "r²SCAN+D4", "starting_structure": "a calculated one from the Alexandria database", "before_relaxation": {"space_group": "P6_3/mmc", "cell": {"a": 2.67, "c": 4.35}, "sites": [["Cr", "2c", "1/3", "2/3", 0.25], ["H", "2a", 0, 0, 0]]}}, "values": {"volume_Å3_per_atom": 7.68, "density_g_per_cm3": 5.73, "formation_energy_eV_per_atom": 0.018, "band_gap_eV": 0.0, "magnetic_order": "antiferromagnetic", "net_spin_moment_μB_per_formula_unit": 0.0, "largest_atomic_spin_moment_μB": 2.29}, "notes_on_the_results": {"notes": ["Relaxed CrH: space group P6_3/mmc, 4 atoms in the primitive cell, 7.68 Å³ per atom, 5.73 g/cm³", "Neighbours: Cr has 6 H at 1.97 Å and 12 Cr (6 at 2.78 and 6 at 2.80 Å) [distorted CrH₆ trigonal prism]. H has 6 Cr at 1.97 Å.", "Formation energy: 0.018 eV per atom, from antiferromagnetic bcc Cr (space group Im-3m) and H₂ molecules.", "Magnetism: antiferromagnetic, with no net moment. Spins are opposed in 2/3 of the Cr–Cr pairs at 2.78 Å and in 2/3 at 2.80 Å. The spins form alternating (110) layers, 1.4 Å apart. The moments within atomic spheres, whose radii are about 0.4 of each atom's shortest bond and so grow with it, are Cr ±2.29 μB.", "This is the lowest state found from 22 collinear starts. On one structure close to the final one, rougher runs with fewer k-points give the states these energies in meV per Cr, by the share of Cr–Cr pairs that are opposed: this order (2/3 at 2.75 Å and 2/3 at 2.76 Å), −291; 2/3 at 2.75 Å and half at 2.76 Å, −213; 2/3 at 2.75 Å and 1/3 at 2.76 Å (1.7 μB on Cr), −98; none at 2.75 Å and all at 2.76 Å (1.6 μB on Cr), −82; no moments, 0. With each relaxed and with the full k-points, this state lies 165 meV per Cr below the state without moments. The list leaves out further states, from −61 up.", "This order strains the crystal by up to 0.4% and shifts atoms by up to 0.07 Å, which is averaged out in the structure above. Before that averaging, Cr has 6 H (2 at 1.93 and 4 at 2.00 Å).", "Band gap (r²SCAN+D4): none, so it is a metal. The density of states at the Fermi level, averaged over about 0.1 eV, is 0.34 per eV per atom."]}, "run_times": {"this_calculation": ["r²SCAN+D4 single point, 23 runs: from 3 s (4 atoms, 486 k-points, spin-polarised) to 6 s (8 atoms, 784 k-points, light settings) on 4 vCPUs (AMD EPYC), summing to 1.8 min.", "r²SCAN+D4 single point, 7 runs (spin-polarised): from 4 s (8 atoms, 784 k-points, light settings) to 14 s (8 atoms, 1,536 k-points) on 16 vCPUs, summing to 56 s.", "r²SCAN+D4 relaxation, 3 runs (4 atoms): from 7 s (1,352 k-points, spin-polarised, 8 steps) to 9 s (1,352 k-points, spin-polarised, 9 steps) on 4 vCPUs (AMD EPYC), summing to 24 s.", "r²SCAN+D4 relaxation, 7 runs: from 6 s (4 atoms, 10,000 k-points, 7 steps) to 18 s (8 atoms, 600 k-points, spin-polarised, 9 steps) on 16 vCPUs, summing to 75 s.", "r²SCAN+D4 single point, 3 runs (spin-polarised): from 21 s (16 atoms, 384 k-points, light settings) to 77 s (8 atoms, 1,664 k-points) on 16 vCPUs, summing to 2.1 min.", "r²SCAN+D4 relaxation, 2 runs (8 atoms, spin-polarised): 79 s (672 k-points, 6 steps) and 3.2 min (1,664 k-points, 4 steps) on 16 vCPUs.", "r²SCAN+D4 single point with band energies (8 atoms, 1,456 k-points, bands at 558 k-points, spin-polarised): 7 s on 16 vCPUs (AMD EPYC).", "Together these used 2.5 vCPU-hours."]}}